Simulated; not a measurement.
{"formula": "PtAg", "space_group": "R-3m", "property": "orbital make-up of the electronic states", "method": {"name": "r²SCAN, with Löwdin's projections of the states", "program": "our DFT code", "known_error": "In our tests on 61 crystals, our DFT code and VASP agreed within 0.05 eV on a centre and 1 point on a share nine times in ten, but another choice of orbitals often changes a share by 10 to 60% of itself, and typically moves a centre by 0.1 eV, or by 0.3 for an early metal's d and 0.7 for a metal's p."}, "notes": ["Our DFT code projects the states on free atoms' orbitals, made orthogonal by Löwdin's method, and our own script averages over energy, so counts and shares are approximate.", "A shell's centre is the mean energy of the middle 80% of its filled states, over all its element's atoms, and its marks are the means around their 10% and 90% points. Its count includes its share of the bonds, so a formally empty shell has one too.", "Energies are from the Fermi level, and states are counted down to −12 eV. A shell may have gaps between its marks, so its centre is a mean and needn't be a level. Weight in a distant band can pull a mark far out, and the centre too.", "Densities of states are of both spins, and are converged to about 5%, except beside narrow peaks and in dips. Those at the Fermi level are averaged over about 0.1 eV, so beside a steep edge they take in its tail.", "The rest of the states lies in shells that aren't named, such as most elements' outer s, or in no orbital, as between the atoms. Most metals' empty p shells aren't projected on, so their neighbours' counts and shares take in part of that weight.", "These states are calculated without spin–orbit coupling, which would split Pt 5d."], "structure": {"cell": {"a": 2.791, "c": 14.241}, "sites": [["Pt", "3a", 0, 0, 0], ["Ag", "3b", 0, 0, 0.5]], "relaxed_in": "r²SCAN", "starting_structure": "a calculated one from the Materials Project"}, "values": {"filled_shells": {"Pt 5d": {"electrons_per_atom": 9.1, "centre_eV": -2.83, "lower_mark_eV": -5.5, "upper_mark_eV": -0.8}, "Ag 4d": {"electrons_per_atom": 9.9, "centre_eV": -4.5, "lower_mark_eV": -6.1, "upper_mark_eV": -2.4}}, "states_at_the_fermi_level_per_eV_per_atom": 0.39, "mean_states_per_eV_per_atom_in_ranges_from_the_fermi_level": {"−1.5 to 0 eV": 1.03, "−0.3 to 0 eV": 0.39, "0 to 0.3 eV": 0.38, "0 to 1.5 eV": 0.33}, "shares_at_the_fermi_level_percent": {"Pt 5d": 70, "Ag 4d": 5, "the rest": 25}, "states_at_the_fermi_level_per_eV_per_atom_of_its_element": {"Pt 5d": 0.54, "Ag 4d": 0.039}}, "ground_state": {"method": "r²SCAN", "program": "our DFT code", "energy_above_hull_meV_per_atom": 0, "magnetic_order": "none"}, "notes_on_the_results": {"notes": ["Within 1.5 eV of the Fermi level the density of states, per eV and atom and averaged over about 0.1 eV, is highest (1.71) at −0.95 eV. Within 1.5 eV of the Fermi level it is lowest (0.29) at +1.45 eV."]}, "run_times": {"this_property": ["Our DFT code, r²SCAN single point with density of states (2 atoms, 15×15×15 k-mesh, 27×27×27 k-mesh for the density of states): 20 s on 4 vCPUs (AMD EPYC)."]}}